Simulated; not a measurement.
{"formula": "ZrVF6", "space_group": "Fm-3m", "property": "effective masses", "method": {"name": "r²SCAN+U without spin–orbit coupling or phonons, as the bare bands' conductivity masses, averaged over each edge's carriers at 300 K", "program": "The DFT code and BoltzTraP2 26.3.1"}, "notes": ["The distance to the next band is the least at one k-point, among the states within 0.1 eV of the edge.", "The masses are averaged over magnetic domains.", "The moments are held in their order, which a real crystal may have lost at 300 K. Another order, even of nearly the same energy, can halve or double a heavy mass.", "These masses can depend strongly on the U, and with the same U two codes differed by a quarter in one of our tests. Real carriers in such a crystal may hop as small polarons, which are left out.", "The remaining notes are on the crystal's structure and ground state.", "In our tests on five chlorides and bromides, the gap in r²SCAN with a U was up to 1.5 eV too narrow. We have tested no fluoride, whose gap may be several eV too narrow.", "r²SCAN+U can choose the wrong magnetic order, or give one to a crystal that really has none."], "caution": "Some of these results are doubtful; see the notes after them.", "values": {"electron_mass_mₑ": 3.4, "electron_density_of_states_mass_mₑ": 5.0, "effective_density_of_conduction_states_at_300_K_per_cm3": 2.8e+20, "distance_to_the_next_conduction_band_of_its_spin_eV": 0.07, "hole_mass_mₑ": 12, "hole_density_of_states_mass_mₑ": 16, "effective_density_of_valence_states_at_300_K_per_cm3": 1.6e+21, "distance_to_the_next_valence_band_of_its_spin_eV": 0.0}, "structure": {"cell": {"a": 8.161}, "sites": [["Zr", "4a", 0, 0, 0], ["V", "4b", 0.5, 0.5, 0.5], ["F", "24e", 0.2468, 0, 0]], "relaxed_in": "r²SCAN+U (U = 1 eV on V)", "starting_structure": "a measured one from the Crystallography Open Database"}, "ground_state": {"method": "r²SCAN+U", "program": "dft", "energy_above_hull_meV_per_atom": 2, "magnetic_order": "antiferromagnetic"}, "notes_on_the_results": {"notes": ["The magnetic cell is twice as large as the crystal's primitive cell. That folds the bands, so the next band can be the same one, brought from another wavevector."], "on_the_method": {"known_error": "We have no test on magnets or on bands as narrow as its electrons' and holes', whose masses depend strongly on the functional and the U, and whose real carriers often hop as small polarons."}}, "run_times": {"this_property": ["r²SCAN+U single point with band energies, 4 runs (16 atoms, 216 k-points, spin-polarised): from 22 s (bands at 30 k-points) to 42 s (bands at 320 k-points) on 16 vCPUs (AMD EPYC), summing to 2.2 min.", "BoltzTraP2, band interpolation and Boltzmann transport (16 atoms, 18 bands, 198 irreducible k-points): 4 s on 4 vCPUs (AMD EPYC).", "Together these used 36 vCPU-minutes."]}}